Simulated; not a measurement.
{"formula": "Sr6Mg2In", "space_group": "Fmmm", "property": "electric field gradients and quadrupole couplings", "method": {"name": "r²SCAN", "program": "dft", "known_error": "These runs use the DFT code's usual PAW data, as the ground state did."}, "notes": ["The gradients are for atoms at rest. Vzz is the tensor's principal value of largest size. A coupling is the size of eQVzz/h, for the isotope's tabulated quadrupole moment Q (Stone, IAEA, INDC(NDS)-0833, 2021). A site's number counts its element's sites in the structure's order.", "Spin–orbit coupling is left out, which can move the gradients at and beside In. In our tests it moved some heavy elements' by next to nothing, and Bi's in Bi₂Se₃ by over half.", "The gradients are those of the magnetic state, whose order, uneven filling of the orbitals or slight distortion can give a site a gradient or an asymmetry that the structure's symmetry forbids. Where it makes a site's atoms differ, the largest is given. An NQR line leaves out the hyperfine field of that order, which would split it."], "caution": "Some of these results are doubtful; see the notes after them.", "values": {"sites": {"Sr1": {"Vzz_1e21_V_per_m2": -1.43, "asymmetry": 0.09, "isotope": "87Sr", "quadrupole_coupling_size_MHz": 10.6, "highest_NQR_line_MHz": 1.76}, "Sr2": {"Vzz_1e21_V_per_m2": -1.12, "asymmetry": 0.3, "isotope": "87Sr", "quadrupole_coupling_size_MHz": 8.28, "highest_NQR_line_MHz": 1.37}, "Mg": {"Vzz_1e21_V_per_m2": -0.05, "asymmetry": 0.21, "isotope": "25Mg", "quadrupole_coupling_size_MHz": 0.225, "highest_NQR_line_MHz": 0.067}, "In": {"Vzz_1e21_V_per_m2": 0.68, "asymmetry": 0.25, "Vzz_axis": "along c", "isotope": "115In", "quadrupole_coupling_size_MHz": 12.8, "highest_NQR_line_MHz": 2.12}}}, "structure": {"cell": {"a": 5.881, "b": 14.677, "c": 17.658}, "sites": [["Sr", "8h", 0, 0.3659, 0], ["Sr", "16m", 0, 0.1407, 0.1621], ["Mg", "8i", 0, 0, 0.3271], ["In", "4a", 0, 0, 0]], "relaxed_in": "r²SCAN", "starting_structure": "a calculated one from the Alexandria database"}, "ground_state": {"method": "r²SCAN", "program": "dft", "energy_above_hull_meV_per_atom": null, "magnetic_order": "ferromagnetic", "kind_of_order_is_decided_in_this_method": false}, "notes_on_the_results": {"notes": ["By Löwdin's projections in the DFT code, In's p orbital along the axis of Vzz holds 0.89 electrons, and the two across it 0.89 each on average. These counts move charge from anions to cations, so they compare only between sites with like neighbours, and to about 0.03 electron. In our tests an imbalance of under 0.2 electron followed the gradient poorly.", "At Sr1, Sr2 and Mg, a coarser mesh of k-points may change the gradient by up to a quarter, or by 0.04 × 10²¹ V/m² where it is small.", "The remaining notes are on the crystal's structure and ground state.", "DFT often gives a metal weak moments that the real one lacks, so this one's may not be real.", "We don't give the energy above the hull, which is in doubt."]}, "run_times": {"this_property": ["r²SCAN single point with electric field gradients (9 atoms, 1,029 k-points, spin-polarised): 3.9 min on 16 vCPUs (Intel Xeon).", "r²SCAN single point with electric field gradients on a coarser k-mesh as a check (9 atoms, 648 k-points, spin-polarised): 79 s on 16 vCPUs (Intel Xeon).", "r²SCAN single point, 2 runs (9 atoms, 324 k-points, spin-polarised): 58 to 66 s each on 16 vCPUs (AMD EPYC).", "Together these used 1.9 vCPU-hours."]}}